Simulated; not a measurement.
{"formula": "SrCaMgAsP", "space_group": "Cmc2_1", "property": "lattice thermal conductivity", "of": {"temperature_K": 300}, "method": {"name": "the phonons' Boltzmann equation with three-phonon, four-phonon and isotope scattering, and wave-like tunnelling between branches, on forces from r²SCAN+rVV10", "program": "The DFT code, phono3py 4.13 and FourPhonon 1.3, with our own scripts for the force constants", "known_error": "In our test of r²SCAN near 300 K on 44 crystals that are bonded in three dimensions, it lay typically 13% above single crystals' measured values and 50% above polycrystals', and one in ten was off by a factor of 2."}, "notes": ["The crystal is taken as perfectly ordered, and any mixing of its elements on one kind of site, as in a solid solution, would usually lower the conductivity, and greatly if their masses differ widely.", "The conductivity is a mean over directions, for the perfect lattice as it is at 0 K, whether or not that survives to this temperature.", "The force constants were fitted to the forces in 142 randomly displaced supercells, with Born charges found by perturbation theory with r²SCAN.", "The strongest bonds set the cubic forces' share, which says little of a loosely held atom.", "The carriers' medians are weighted by the heat that each mode carries, and that of the free path needn't be the product of the other two. These medians follow whichever modes still carry the heat, so more scattering can raise them.", "Branches are counted from the lowest at each wavevector.", "The phonons' mesh has 810 wavevectors, and a listed mode's share of the heat is that of all its equivalent wavevectors together. The modes nearest Γ also stand for the longer waves that the mesh misses, so their shares, and those of the lowest frequencies, depend on the mesh.", "Tunnelling between branches is in the conductivity, and is left out of the shares of the heat and of the medians.", "Wavevectors q are in the reciprocal axes of the conventional cell. After ≡ comes the shortest equivalent one.", "The remaining notes are on the crystal's structure and ground state.", "The gap in r²SCAN+rVV10 is typically 20 to 30% too narrow, by our tests."], "structure": {"cell": {"a": 4.305, "b": 16.632, "c": 7.163}, "sites": [["Sr", "4a", 0, 0.2038, 0], ["Ca", "4a", 0, 0.0328, 0.3295], ["Mg", "4a", 0, 0.4041, 0.1667], ["As", "4a", 0, 0.4405, 0.5368], ["P", "4a", 0, 0.168, 0.5753]], "relaxed_in": "r²SCAN+rVV10", "starting_structure": "a calculated one from the Open Quantum Materials Database"}, "values": {"conductivity_W_per_m_K": 3.4, "conductivity_by_axis_W_per_m_K": {"a": 4.6, "b": 2.7, "c": 2.9}, "isotopically_pure_conductivity_W_per_m_K": 3.4, "conductivity_in_100_nm_grains_W_per_m_K": 2.3, "conductivity_by_axis_within_one_100_nm_grain_W_per_m_K": {"a": 3.2, "b": 1.6, "c": 2.1}, "frequency_below_which_heat_is_carried_in_100_nm_grains_cm-1": {"50%": 64, "90%": 174}, "percent_of_heat_by_the_lowest_three_branches_in_100_nm_grains": 64, "lattice_thermal_diffusivity_mm2_per_s": 2.3, "isochoric_heat_capacity_MJ_per_m3_K": 1.5, "heat_carriers": {"median_free_path_nm": 34, "median_speed_km_per_s": 2.7, "median_lifetime_ps": 12, "percent_of_heat_capacity_that_carries_half_the_heat": 0.9}, "frequency_below_which_heat_is_carried_cm-1": {"50%": 51, "90%": 136}, "percent_of_heat_by_frequency_cm-1": {"0 to 20": 8, "20 to 40": 29, "40 to 60": 24, "60 to 80": 11, "80 to 100": 10, "100 to 120": 5, "120 to 140": 3, "140 to 160": 1, "160 to 180": 2, "180 to 200": 2, "over 200": 5}, "percent_of_heat_by_branch": {"1": 24, "2": 22, "3": 28, "4": 4, "5": 4, "6": 2, "7 to 30": 16}, "modes_that_carry_the_most_heat": [{"branch": 3, "at": "q = (1/15, 0, 0)", "equivalent_wavevectors": 2, "frequency_cm-1": 30, "speed_km_per_s": 5.6, "lifetime_ps": 59, "percent_of_heat": 3.7}, {"branch": 3, "at": "q = (0, 1/3, 1/9)", "equivalent_wavevectors": 4, "frequency_cm-1": 42, "speed_km_per_s": 4.8, "lifetime_ps": 27, "percent_of_heat": 2.6}, {"branch": 2, "at": "q = (1/15, 1/3, 1/9)", "equivalent_wavevectors": 8, "frequency_cm-1": 31, "speed_km_per_s": 3.1, "lifetime_ps": 34, "percent_of_heat": 2.4}, {"branch": 1, "at": "q = (1/15, 0, 1/9)", "equivalent_wavevectors": 4, "frequency_cm-1": 19, "speed_km_per_s": 2.5, "lifetime_ps": 100, "percent_of_heat": 2.3}, {"branch": 3, "at": "q = (1/15, 0, 1/9)", "equivalent_wavevectors": 4, "frequency_cm-1": 39, "speed_km_per_s": 5.3, "lifetime_ps": 23, "percent_of_heat": 2.3}, {"branch": 3, "at": "q = (1/15, 1/3, 1/9)", "equivalent_wavevectors": 8, "frequency_cm-1": 53, "speed_km_per_s": 5.1, "lifetime_ps": 12, "percent_of_heat": 2.2}, {"branch": 3, "at": "q = (0, 1/3, 0)", "equivalent_wavevectors": 2, "frequency_cm-1": 34, "speed_km_per_s": 4.9, "lifetime_ps": 32, "percent_of_heat": 2.2}, {"branch": 3, "at": "q = (0, 0, 1/9)", "equivalent_wavevectors": 2, "frequency_cm-1": 21, "speed_km_per_s": 3.8, "lifetime_ps": 75, "percent_of_heat": 2.2}], "heat_capacity_weighted_anharmonic_linewidth_percent_of_frequency": 1.4, "cubic_forces_at_classical_thermal_displacements_percent_of_harmonic": 18, "four_phonon_percent_of_heat_carrying_phonons_scattering": 4, "tunnelling_percent_of_conductivity": 4}, "ground_state": {"method": "r²SCAN+rVV10", "program": "dft", "energy_above_hull_meV_per_atom": 1, "magnetic_order": "none"}, "notes_on_the_results": {"notes": ["The conductivity would be 5% higher without four-phonon scattering, and 1% lower in the relaxation-time approximation.", "Our own correction for the longest sound waves, which phono3py's mesh samples poorly, gives 13% of the conductivity.", "The grains' walls are taken to scatter every phonon. The conductivity in grains includes 0.14 W/(m K) of tunnelling, which was calculated again with the walls' scattering added to the modes' widths. The values by axis within one grain include tunnelling.", "Tunnelling isn't calculated again for the mean values without four-phonon scattering and with one isotope of each element, but is held at 0.13 W/(m K).", "By the fitted force constants, the lowest optical mode at Γ is 83 cm⁻¹, with 63% of its kinetic energy on Sr and 26% on As; and the lowest mode of the waves that double the cell, at q = (1, 0, 1/2) ≡ (0, 1, 1/2), is 43 cm⁻¹, with 60% of its kinetic energy on Sr, 13% on P and 12% on As. A mode can be low because its atoms are heavy, so these shares needn't show which atom is held most loosely.", "A separate calculation of its harmonic spectrum, by frozen waves, found no imaginary mode at its own wavevectors."]}, "run_times": {"this_property": ["Drawing of randomly displaced supercells: 1 s on 4 vCPUs (Intel Xeon).", "r²SCAN+rVV10 single point, 144 runs: from 6 s (30 atoms, 2×2×2 k-mesh) to 34 s (50 atoms, 24 k-points) on 16 vCPUs, summing to 28 min.", "r²SCAN+rVV10 single point, 2 runs (40 atoms, 4 k-points): 23 s each on 4 vCPUs (AMD EPYC).", "r²SCAN DFPT permittivity and Born charges with their ground state (10 atoms, 60 k-points, 270-point k-mesh for the density and further k-points of its own for the field's response): 59 s on 16 vCPUs (AMD EPYC).", "phono3py and FourPhonon, phonon Boltzmann transport with three-phonon scattering and randomly sampled four-phonon processes, after a fit of force constants to given forces (10 atoms, 810 three-phonon q-points): 3.3 min on 16 vCPUs (AMD EPYC).", "Together these used 8.7 vCPU-hours."]}}